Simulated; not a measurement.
{"formula": "HfTaNb3", "space_group": "Cmcm", "property": "plasma frequency and Fermi velocity", "method": {"name": "r²SCAN", "program": "The DFT code and BoltzTraP2 26.3.1", "known_error": "In our tests on 28 metals, its plasma frequencies missed the measured ones by 13% in the median and were mostly too high, most of all in the magnets Fe and FeSn, at 1.7 and 2.6 times the measured."}, "notes": ["BoltzTraP2 interpolated the bands from 3500 irreducible k-points. The sums over the Fermi surface are at 300 K, without spin–orbit coupling. The plasma frequency is Drude's, unscreened. All electrons are taken to have one mean free path λ, which isn't calculated. Correlations that make electrons heavier are left out."], "structure": {"cell": {"a": 4.698, "b": 16.889, "c": 4.736}, "sites": [["Hf", "4c", 0, 0.0539, 0.25], ["Ta", "4c", 0, 0.2484, 0.25], ["Nb", "4c", 0, 0.4445, 0.25], ["Nb", "4c", 0, 0.655, 0.25], ["Nb", "4c", 0, 0.8467, 0.25]], "relaxed_in": "r²SCAN", "starting_structure": "a calculated one from the Alexandria database"}, "values": {"plasma_frequency_eV": 6.05, "rms_fermi_velocity_1e5_m_per_s": 4.24, "resistivity_times_mean_free_path_1e-16_ohm_m2": 6.07, "lowest_plasma_frequency_eV": 4.67, "highest_plasma_frequency_eV": 6.67, "resistivity_times_mean_free_path_along_best_axis_1e-16_ohm_m2": 5.06, "resistivity_times_mean_free_path_along_worst_axis_1e-16_ohm_m2": 10.1}, "ground_state": {"method": "r²SCAN", "program": "dft", "energy_above_hull_meV_per_atom": 63, "magnetic_order": "none"}, "notes_on_the_results": {"notes": ["The plasma frequency is 6.67 eV along a, 6.60 along c and 4.67 along b, with a root mean square of 6.05. On their own k-mesh, these sums have 1.47 states per eV and atom at the Fermi level.", "The resistivity times λ is 5.06 × 10⁻¹⁶ Ω m² along c, 5.06 along a and 10.1 along b, with a harmonic mean of 6.07."]}, "run_times": {"this_property": ["r²SCAN single point with band energies, 11 runs (10 atoms, 280 k-points): from 17 s (bands at 84 k-points) to 41 s (bands at 320 k-points) on 16 vCPUs (Intel Xeon), summing to 5.5 min.", "BoltzTraP2, band interpolation and Boltzmann transport, 4 runs (10 atoms, 13 bands): from 6 s (84 irreducible k-points) to 17 s (1,283 irreducible k-points) on 4 vCPUs (AMD EPYC), summing to 37 s.", "BoltzTraP2, band interpolation and Boltzmann transport (10 atoms, 13 bands, 3,500 irreducible k-points): 44 s on 32 vCPUs (AMD EPYC).", "Together these used 1.9 vCPU-hours."]}}